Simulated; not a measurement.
{"formula": "EuCoOSe", "space_group": "P6_3mc", "property": "orbital make-up of the electronic states", "method": {"name": "r²SCAN, with Löwdin's projections of the states", "program": "our DFT code", "known_error": "In our tests on 61 crystals, our DFT code and VASP agreed within 0.05 eV on a centre and 1 point on a share nine times in ten, but another choice of orbitals often changes a share by 10 to 60% of itself, and typically moves a centre by 0.1 eV, or by 0.3 for an early metal's d and 0.7 for a metal's p."}, "notes": ["Our DFT code projects the states on free atoms' orbitals, made orthogonal by Löwdin's method, and our own script averages over energy, so counts and shares are approximate.", "A shell's centre is the mean energy of the middle 80% of its filled states, over all its element's atoms, and its marks are the means around their 10% and 90% points. Its count includes its share of the bonds, so a formally empty shell has one too.", "What a shell has below the lowest energy that is counted, as in the 2s bands of N, O and F, is left out, so its count can be short.", "Energies are from the Fermi level, and states are counted down to −12 eV. A shell may have gaps between its marks, so its centre is a mean and needn't be a level. Weight in a distant band can pull a mark far out, and the centre too.", "Densities of states are of both spins, and are converged to about 5%, except beside narrow peaks and in dips. Those at the Fermi level are averaged over about 0.1 eV, so beside a steep edge they take in its tail.", "The rest of the states lies in shells that aren't named, such as most elements' outer s, or in no orbital, as between the atoms. Most metals' empty p shells aren't projected on, so their neighbours' counts and shares take in part of that weight.", "The d shell of Eu is wide enough to take in part of the neighbours' states, so its weight in the filled states and at the Fermi level can be too high.", "These states are calculated without spin–orbit coupling, which would split Eu 4f and Se 4p.", "The remaining notes are on the crystal's structure and ground state.", "r²SCAN can make the volume of a compound of divalent Eu 5% too small.", "r²SCAN can give a metal moments that are too large, or that the real one lacks, and can choose the wrong order."], "caution": "Some of these results are doubtful; see the notes after them.", "values": {"filled_shells": {"Eu 5d": {"electrons_per_atom": 1.2, "centre_eV": -4.27, "lower_mark_eV": -5.9, "upper_mark_eV": -1.3}, "Eu 4f": {"electrons_per_atom": 6.7, "centre_eV": -0.34, "lower_mark_eV": -0.5, "upper_mark_eV": -0.2}, "Co 3d": {"electrons_per_atom": 7.5, "centre_eV": -2.89, "lower_mark_eV": -5.3, "upper_mark_eV": -1.1}, "O 2p": {"electrons_per_atom": 4.9, "centre_eV": -4.63, "lower_mark_eV": -5.8, "upper_mark_eV": -2.5}, "Se 4p": {"electrons_per_atom": 4.8, "centre_eV": -4.11, "lower_mark_eV": -5.8, "upper_mark_eV": -1.6}}, "states_at_the_fermi_level_per_eV_per_atom": 0.35, "mean_states_per_eV_per_atom_in_ranges_from_the_fermi_level": {"−1.5 to 0 eV": 1.6, "−0.3 to 0 eV": 1.97, "0 to 0.3 eV": 0.19, "0 to 1.5 eV": 0.44}, "shares_at_the_fermi_level_percent": {"Eu 4f": 85, "Co 3d": 8, "Eu 5d": 2, "O 2p": 2, "Se 4p": 1, "the rest": 2}, "states_at_the_fermi_level_per_eV_per_atom_of_its_element": {"Eu 5d": 0.034, "Eu 4f": 1.18, "Co 3d": 0.11, "O 2p": 0.024, "Se 4p": 0.014}}, "structure": {"cell": {"a": 3.963, "c": 11.01}, "sites": [["Eu", "2b", "1/3", "2/3", 0], ["Co", "2a", 0, 0, 0.2252], ["O", "2a", 0, 0, 0.0553], ["Se", "2b", "1/3", "2/3", 0.3013]], "relaxed_in": "r²SCAN", "starting_structure": "a calculated one from the Open Quantum Materials Database"}, "ground_state": {"method": "r²SCAN", "program": "our DFT code", "energy_above_hull_meV_per_atom": 0, "magnetic_order": "ferrimagnetic"}, "notes_on_the_results": {"notes": ["Averaged over about 0.1 eV, the curve that gives the ranges' means has 0.591 at its own Fermi level, so the figures at the Fermi level depend much on how the states are smeared and sampled.", "Within 1.5 eV of the Fermi level the density of states, per eV and atom and averaged over about 0.1 eV, is highest (5.31) at −0.35 eV. It stays above half of that from −0.53 to −0.23 eV. Within 1.5 eV of the Fermi level it is lowest (0.049) at −0.70 eV.", "The remaining notes are on the crystal's structure and ground state.", "r²SCAN puts europium's filled 4f states too high, which often closes a gap, and then makes its magnetic order unreliable. In that functional the crystal's electrons nearly fill whole bands, so the real one may well be a semiconductor."]}, "run_times": {"this_property": ["Our DFT code, r²SCAN single point with density of states (8 atoms, 400 k-points, 2,166-point k-mesh for the density of states, spin-polarised): 77 s on 16 vCPUs (Intel Xeon)."]}}